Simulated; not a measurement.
{"material": "Pmmn Cu₃Al(001) on Cmcm ScGe(001)", "family": "joints between two conductors", "design": {"substrate": "ScGe", "film": "Cu3Al", "fit": 1}, "method": "One abrupt interface between two stoichiometric slabs in vacuum, at 0 K, with the film strained to the substrate. Each crystal was relaxed beforehand in r²SCAN+rVV10 in VASP. The learned potential PET-MAD ranked its faces and endings, and with D3 chose the arrangement, and but for a ferromagnet set the film's thinning and inner displacements and each slab's far face, which DFT holds as they are. r²SCAN+rVV10 in our DFT code (PAW, 480 eV, dipole correction) relaxed up to 6 Å on each side of the interface, and the same atoms of each slab alone, for up to three pairs of endings. The values are those of the pair with the highest work of separation less what its two cuts cost in the potential.", "check_against_measurements": {"summary": "The works were compared with published values for 30 pairs. The 6 pairs of solid elements, whose values rest on estimated surface energies, were 0.27 J/m² off (root mean square), but the 24 of a metal on a carbide, nitride or boride, mostly measured as liquid drops and then raised by 28% (the median by which the solid metals' calculated surface energies exceed their liquids' measured surface tensions), were 1.3 J/m² too high on average, and their differences hardly beat predicting none (1.15 against 1.26 J/m²). The work functions of 41 faces, nearly all of elements, were 0.31 eV off, and 0.11 eV too low on average. Works between other compounds, and the distance, are unchecked. About a fifth of the library was added after this comparison: most of its magnets, ordered alloys and semimetals, every crystal of over 24 atoms, and those with Pr, Nd or a noble gas.", "properties": {"work of separation": {"bar": "missed, with an error in a change of 1.18 J/m², against a bar of 0.45 and 1.44 for predicting no change", "least_change_taken_as_resolved": "1.45 J/m²"}, "contact potential": {"bar": "missed, with an error in a change of 0.41 eV, against a bar of 0.30 and 0.82 for predicting no change", "least_change_taken_as_resolved": "0.45 eV"}}}, "known_limit": "Where a line on other endings gives only their values, their warnings weren't printed. Such an ending may have a field, charge in its bands, next to no gap or rearranged atoms, as about half of those in a test of junctions did.", "warnings": ["Nothing tests whether the two crystals would react, or whether this interface could be grown. Other faces, endings or oxygen contents can give very different values."], "substrate": {"formula": "ScGe", "space_group": "Cmcm", "lattice_lengths_A": [4.009, 10.064, 3.758], "face": "(001)", "cells_in_the_ending": 1, "outer_planes_before_relaxing": "ScGe, ScGe at 1.9 Å", "bare_work_function_eV": 3.74}, "film": {"formula": "Cu3Al", "space_group": "Pmmn", "lattice_lengths_A": [4.175, 5.096, 4.498], "face": "(001)", "cells_in_the_ending": 1, "outer_planes_before_relaxing": "Cu₂, CuAl at 0.8 Å, CuAl at 2.3 Å", "bare_work_function_eV": 4.75}, "fit": "2 cells of Cu₃Al(001) on 2 of ScGe(001), with [100] along [100], in 40.3 Å² and 76 atoms; the film is strained by −1.2% and −4.0% in the plane and +2.5% along its normal", "values": {"work_of_separation_J_per_m2": 2.23, "shortest_distance_across_A": 2.48, "contact_potential_eV": 1.01}, "standard_errors": {}, "definitions": {"work_of_separation_J_per_m2": "The energy to part the interface into two relaxed slabs, with the film still strained.", "shortest_distance_across_A": "The shortest distance between an atom of the substrate and one of the film.", "contact_potential_eV": "The film's work function less the substrate's, on the bare faces that join."}, "search": ["the learned potential PET-MAD, with D3's dispersion, relaxed 32 placings of 2 pairs of endings, and has a work of separation of 2.72 J/m² for this one", "ScGe ends, before relaxing and in one cell of its face, in ScGe, ScGe at 1.9 Å", "Cu₃Al ends, before relaxing and in one cell of its face, in Cu₂, CuAl at 0.8 Å, CuAl at 2.3 Å"], "other_endings": ["in the same DFT with Cu₃Al ending in CuAl, Cu₂ at 0.8 Å, Cu₂ at 2.2 Å, which ranks 0.12 J/m² behind: contact potential +0.69 eV and work of separation 2.09 J/m²"], "bonding": "shortest distance across 2.48 Å (Cu–Ge, the film's atom first); contacts within 1.17 times their covalent radii and 0.7 Å of both atoms' shortest: Cu–Ge 9.9 per nm² at 2.48–2.50 Å, Cu–Sc 14.9 per nm² at 2.61–2.87 Å", "structure": {"cell_A": [[4.009, 0.0, 0.0], [0.0, 10.064, 0.0], [0.0, 0.0, 38.4]], "symbols": "Sc Ge Sc Ge Sc Ge Sc Ge Sc Ge Sc Ge Sc Ge Sc Ge Sc Ge Sc Ge Sc Ge Sc Ge Sc Ge Sc Ge Cu Cu Cu Al Al Cu Cu Cu Cu Cu Cu Al Al Cu Cu Cu Cu Cu Cu Al Al Cu Cu Cu Cu Cu Cu Al Al Cu Cu Cu Cu Cu Cu Al Al Cu Cu Cu Cu Cu Cu Al Al Cu Cu Cu", "substrate_atoms": 28, "positions_from_the_learned_potential_A": [[0.0, 1.41, 6.7], [0.01, 4.43, 6.53], [2.01, 3.73, 8.48], [2.01, 0.95, 8.53], [0.0, 1.4, 10.43], [0.0, 4.15, 10.42], [2.0, 3.66, 12.29], [2.0, 0.9, 12.29], [3.97, 1.38, 14.15], [0.02, 4.13, 14.16], [2.05, 3.64, 16.04], [1.87, 0.9, 16.02], [3.77, 1.36, 17.91], [0.07, 4.21, 17.96], [2.01, 6.44, 6.7], [2.01, 9.46, 6.53], [0.0, 8.77, 8.48], [0.0, 5.98, 8.53], [2.01, 6.44, 10.43], [2.01, 9.18, 10.42], [4.01, 8.69, 12.29], [0.0, 5.93, 12.29], [2.05, 6.41, 14.15], [1.98, 9.16, 14.16], [3.96, 8.68, 16.04], [0.14, 5.93, 16.03], [2.25, 6.39, 17.92], [1.93, 9.24, 17.96], [2.99, 2.95, 31.87], [2.99, 0.41, 31.87], [0.99, 4.19, 31.18], [0.99, 1.68, 31.25], [2.99, 4.2, 29.66], [2.99, 1.68, 29.64], [0.99, 2.93, 28.89], [0.99, 0.43, 28.89], [3.0, 2.93, 27.42], [3.0, 0.42, 27.42], [0.99, 4.2, 26.65], [0.99, 1.68, 26.62], [3.0, 4.2, 25.18], [3.0, 1.68, 25.16], [0.99, 2.94, 24.38], [0.99, 0.41, 24.37], [3.0, 2.95, 22.92], [3.0, 0.42, 22.91], [0.97, 4.19, 22.12], [1.01, 1.69, 22.15], [2.96, 4.22, 20.59], [3.06, 1.72, 20.67], [1.04, 2.92, 19.85], [1.09, 0.45, 19.94], [2.99, 7.98, 31.87], [2.99, 5.44, 31.87], [0.99, 9.23, 31.18], [0.99, 6.71, 31.25], [2.99, 9.23, 29.66], [2.99, 6.71, 29.64], [0.99, 7.96, 28.89], [0.99, 5.46, 28.89], [3.0, 7.96, 27.42], [3.0, 5.46, 27.42], [0.99, 9.23, 26.65], [0.99, 6.71, 26.62], [3.0, 9.23, 25.18], [3.0, 6.71, 25.16], [0.99, 7.98, 24.38], [0.99, 5.44, 24.38], [2.99, 7.98, 22.92], [2.99, 5.46, 22.91], [1.01, 9.22, 22.12], [0.97, 6.72, 22.15], [3.03, 9.25, 20.59], [2.93, 6.75, 20.67], [0.94, 7.95, 19.84], [0.89, 5.48, 19.94]], "relaxed_positions_A": [[0.0, 1.41, 6.7], [0.01, 4.43, 6.53], [2.01, 3.73, 8.48], [2.01, 0.95, 8.53], [0.0, 1.4, 10.43], [0.0, 4.15, 10.42], [2.0, 3.66, 12.29], [2.0, 0.9, 12.29], [3.96, 1.36, 14.16], [0.01, 4.1, 14.18], [2.04, 3.62, 16.07], [1.85, 0.88, 16.05], [3.76, 1.33, 17.95], [0.03, 4.18, 18.0], [2.01, 6.44, 6.7], [2.01, 9.46, 6.53], [0.0, 8.77, 8.48], [0.0, 5.98, 8.53], [2.01, 6.44, 10.43], [2.01, 9.18, 10.42], [4.01, 8.69, 12.29], [0.0, 5.93, 12.29], [2.05, 6.39, 14.16], [1.99, 9.13, 14.18], [3.97, 8.65, 16.07], [0.15, 5.91, 16.05], [2.25, 6.37, 17.95], [1.97, 9.21, 18.0], [2.99, 2.95, 31.96], [2.99, 0.41, 31.96], [0.99, 4.2, 31.28], [0.99, 1.68, 31.34], [2.99, 4.2, 29.75], [3.0, 1.68, 29.73], [0.99, 2.94, 28.99], [0.99, 0.43, 28.99], [3.0, 2.94, 27.51], [3.0, 0.43, 27.51], [0.99, 4.2, 26.74], [0.99, 1.68, 26.72], [3.0, 4.2, 25.27], [3.0, 1.68, 25.25], [1.0, 2.95, 24.45], [1.0, 0.42, 24.45], [3.0, 2.94, 22.99], [3.01, 0.43, 22.98], [0.97, 4.2, 22.19], [1.02, 1.69, 22.18], [2.95, 4.19, 20.66], [3.07, 1.69, 20.71], [1.04, 2.91, 19.87], [1.11, 0.42, 19.98], [2.99, 7.98, 31.96], [2.99, 5.45, 31.96], [0.99, 9.23, 31.28], [0.99, 6.72, 31.34], [2.99, 9.23, 29.75], [3.0, 6.71, 29.73], [0.99, 7.97, 28.99], [0.99, 5.46, 28.99], [3.0, 7.97, 27.51], [3.0, 5.46, 27.51], [0.99, 9.23, 26.74], [0.99, 6.72, 26.72], [3.0, 9.23, 25.27], [3.0, 6.72, 25.25], [0.99, 7.98, 24.45], [0.99, 5.45, 24.45], [2.99, 7.97, 22.99], [2.99, 5.46, 22.98], [1.02, 9.23, 22.19], [0.96, 6.72, 22.18], [3.04, 9.22, 20.66], [2.93, 6.73, 20.71], [0.95, 7.94, 19.87], [0.87, 5.45, 19.98]], "largest_force_eV_per_A": 0.023}, "run_times": ["structure search with the learned potential PET-MAD and D3 (76 atoms): 112 s on 16 vCPUs (Intel Xeon).", "r²SCAN+rVV10 relaxation of a slab in our DFT code, 5 runs (28 to 76 atoms): 39 to 131 s each on 16 vCPUs (AMD EPYC, Intel Xeon).", "r²SCAN+rVV10 single point of a slab in our DFT code, 5 runs (28 to 76 atoms): 22 to 243 s each on 16 vCPUs (AMD EPYC)."]}